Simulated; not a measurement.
{"material": "amorphous C₄₄H₂₅Si₁₉N₁₂ at 2.730 g/cm³", "family": "covalent amorphous films", "design": {"base": "C", "second": "H", "second_percent": 25, "third": "Si", "third_percent": 19, "fourth": "N", "fourth_percent": 12, "packing": 102}, "nominal_atomic_percent": {"C": 44.0, "H": 25.0, "N": 12.0, "Si": 19.0}, "method": "One cell of this glass, which learned potentials quenched from the melt and DFT then relaxed. One cell's values scatter about the glass's. Springs hindered gas molecules from forming while it was hot, and where there is Si they also hinder any O from bonding to C or H. The density is an input. So fast a quench leaves far more dangling bonds than a real film has, and the composition may really crystallise or unmix. VASP then calculated the cells in r²SCAN+rVV10 at one k-point, without spin. A cell counts as relaxed if no force is over 0.15 eV/Å. A learned potential proposes how the ions follow a strain or a field, and directions in which it slides are pinned. That can leave one cell's modulus a fifth too high. The moduli are Voigt's averages, an upper bound. Neighbours are counted within 0.4 Å of the sum of their covalent radii but not across four-membered rings, and their means are over the atoms other than hydrogen. The mean bond length averages each kind of bond's median, and leaves out bonds to hydrogen. The formation energy is from the elements' crystals and molecules, whose runs had their own cutoff and k-meshes, with no correction. The electrons' responses are plain r²SCAN's. The spectrum is of independent electrons on a finer mesh, with the empty bands raised by HSE06's shift. The index is at 633 nm, from ε∞ in a finite field, with that spectrum's dispersion. A defect's absorption can pull a cell's index below √ε∞.", "check_against_measurements": {"summary": "Against measurements on deposited films, at their measured densities, this method's mean error, and its root-mean-square error in a change, were: Young's modulus 15% high and 31% (9 cases, and 4 with no value); index 31% high and 76% (10 cases, and 7 with no value); dielectric constant κ 4% low and 23% (13 cases, and 1 with no value). Over amorphous materials of all sorts, they were 1% high and 2% for 50 bond lengths, and 1% high and 13% for 53 coordination numbers. The index did no better than predicting no change. No formation energy or thermal conductivity was compared.", "properties": {"Young's modulus": {"bar": "missed, with an error in a change of 31%, against a bar of 22% and 143% for predicting no change", "least_change_taken_as_resolved": "37%"}, "dielectric constant κ": {"bar": "missed, with an error in a change of 23%, against a bar of 15% and 40% for predicting no change", "least_change_taken_as_resolved": "27%"}, "mean bond length": {"bar": "missed, with an error in a change of 2.7% among films, against a bar of 2% and 22% for predicting no change", "least_change_taken_as_resolved": "4%"}, "mean coordination number": {"bar": "missed, with an error in a change of 13% (15% among films), against a bar of 10% and 69% for predicting no change", "least_change_taken_as_resolved": "17%"}}, "failed": {"refractive index": "an error in a change of 76%, against a bar of 3.5% and 18% for predicting no change"}}, "atoms_in_the_cell": {"C": 54, "H": 31, "N": 15, "Si": 23}, "density_g_per_cm3": 2.73, "youngs_modulus_gpa": 280.701, "mean_coordination": 3.663, "mean_bond_length_angstrom": 1.685, "formation_energy_ev_per_atom": -0.022, "pressure_gpa": 12.794, "bulk_modulus_gpa": 198.037, "shear_modulus_gpa": 111.058, "failures": [], "structure_from_the_learned_potential": {"cubic_cell_side_angstrom": 9.776, "positions_angstrom": {"C": [[3.463, 5.916, 7.242], [3.959, 9.586, 7.695], [8.761, 5.384, 5.49], [3.917, 9.522, 2.395], [0.002, 8.32, 7.135], [6.587, 5.682, 2.997], [6.654, 4.444, 2.122], [9.141, 0.981, 0.118], [9.268, 1.251, 6.111], [5.008, 4.111, 4.723], [0.577, 8.635, 9.643], [1.607, 3.709, 6.789], [2.233, 3.129, 5.569], [0.27, 3.774, 6.57], [8.746, 3.886, 9.148], [7.017, 0.094, 5.466], [3.209, 6.063, 5.604], [9.149, 4.899, 6.715], [5.853, 5.425, 4.346], [1.696, 7.43, 2.548], [6.581, 8.965, 4.58], [1.037, 2.556, 4.692], [8.735, 1.296, 7.459], [2.83, 9.713, 0.097], [5.106, 2.751, 3.959], [6.405, 4.839, 0.681], [6.288, 0.207, 6.745], [6.039, 7.624, 6.412], [2.435, 0.465, 4.222], [1.381, 1.112, 4.763], [2.972, 9.02, 4.85], [3.369, 0.774, 8.693], [1.759, 0.817, 0.722], [0.678, 0.475, 5.79], [6.589, 8.656, 7.277], [9.606, 2.732, 5.599], [5.439, 8.193, 5.112], [4.726, 0.327, 6.518], [7.208, 9.276, 3.291], [1.995, 6.88, 5.677], [8.553, 0.109, 3.74], [1.972, 8.234, 5.604], [2.886, 0.69, 2.886], [9.422, 5.184, 4.206], [0.874, 8.951, 6.133], [4.076, 9.469, 0.929], [2.12, 8.338, 9.577], [4.294, 3.275, 7.776], [9.301, 0.58, 8.476], [0.391, 0.069, 0.783], [2.0, 1.27, 2.071], [4.406, 9.332, 5.271], [0.103, 9.128, 8.357], [8.152, 0.857, 5.004]], "H": [[4.505, 8.528, 0.617], [9.021, 3.112, 8.42], [9.506, 1.985, 0.259], [1.307, 6.637, 3.185], [2.925, 2.306, 5.751], [0.271, 7.29, 7.331], [4.493, 1.362, 6.294], [2.316, 8.03, 8.556], [0.163, 9.565, 1.8], [9.013, 0.751, 2.996], [5.753, 2.017, 4.451], [3.118, 9.024, 7.3], [9.262, 9.085, 3.973], [3.8, 2.509, 7.17], [1.12, 6.369, 6.043], [4.853, 0.398, 0.652], [0.957, 8.221, 2.532], [7.242, 5.44, 0.354], [6.259, 4.025, 9.76], [4.887, 9.709, 2.846], [1.6, 1.658, 0.057], [4.703, 0.252, 4.495], [8.045, 3.416, 0.041], [6.659, 0.363, 2.908], [2.93, 6.787, 7.623], [8.02, 7.316, 4.294], [1.17, 1.783, 2.516], [4.567, 8.882, 8.245], [2.526, 1.275, 8.197], [8.73, 8.328, 6.799], [4.121, 2.276, 3.986]], "N": [[2.062, 3.794, 9.692], [4.368, 2.918, 1.036], [5.421, 7.104, 9.143], [6.309, 1.741, 9.076], [2.473, 4.268, 2.961], [6.852, 2.838, 6.283], [7.041, 1.965, 1.841], [9.689, 3.619, 1.946], [0.779, 5.946, 0.338], [7.011, 9.036, 0.498], [5.943, 6.882, 2.188], [6.433, 5.233, 7.252], [8.61, 7.198, 1.834], [8.146, 6.803, 8.885], [3.559, 5.767, 0.93]], "Si": [[2.175, 6.822, 0.891], [7.919, 2.727, 4.852], [5.632, 2.924, 2.204], [0.795, 3.932, 3.407], [2.764, 4.3, 8.066], [5.553, 3.842, 6.549], [8.094, 5.242, 8.121], [5.194, 6.182, 0.786], [7.013, 6.094, 5.701], [3.19, 4.439, 4.608], [8.051, 3.268, 2.53], [9.351, 7.121, 0.303], [7.018, 1.666, 7.517], [8.391, 6.288, 3.254], [3.116, 4.103, 1.299], [4.56, 6.749, 4.409], [5.163, 6.453, 7.609], [4.608, 2.161, 9.213], [7.332, 0.981, 0.488], [7.152, 8.105, 1.926], [6.891, 8.013, 8.914], [3.229, 8.036, 3.244], [0.446, 4.277, 0.387]]}}, "structure_relaxed_by_dft": {"cubic_cell_side_angstrom": 9.776, "positions_angstrom": {"C": [[3.467, 5.91, 7.266], [3.977, 9.574, 7.685], [8.821, 5.436, 5.533], [3.908, 9.469, 2.375], [9.765, 8.318, 7.173], [6.555, 5.696, 2.968], [6.618, 4.453, 2.106], [9.165, 1.0, 0.128], [9.266, 1.249, 6.109], [5.016, 4.114, 4.726], [0.586, 8.631, 9.678], [1.621, 3.726, 6.797], [2.252, 3.127, 5.583], [0.284, 3.773, 6.599], [8.715, 3.865, 9.162], [7.005, 0.135, 5.441], [3.213, 6.053, 5.637], [9.151, 4.897, 6.75], [5.868, 5.428, 4.344], [1.702, 7.377, 2.538], [6.576, 9.006, 4.553], [1.046, 2.562, 4.719], [8.715, 1.229, 7.453], [2.83, 9.704, 0.08], [5.112, 2.736, 3.985], [6.379, 4.826, 0.661], [6.241, 0.243, 6.696], [6.045, 7.645, 6.383], [2.423, 0.456, 4.209], [1.402, 1.11, 4.773], [2.948, 8.977, 4.819], [3.352, 0.748, 8.666], [1.769, 0.824, 0.701], [0.678, 0.466, 5.807], [6.665, 8.7, 7.232], [9.619, 2.74, 5.619], [5.441, 8.227, 5.088], [4.703, 0.332, 6.49], [7.215, 9.303, 3.267], [1.985, 6.868, 5.726], [8.56, 0.13, 3.729], [1.95, 8.214, 5.612], [2.89, 0.666, 2.867], [9.443, 5.233, 4.235], [0.848, 8.943, 6.139], [4.076, 9.463, 0.906], [2.12, 8.336, 9.574], [4.309, 3.274, 7.789], [9.338, 0.582, 8.488], [0.413, 0.076, 0.797], [2.033, 1.285, 2.048], [4.38, 9.34, 5.244], [0.137, 9.128, 8.377], [8.149, 0.886, 4.979]], "H": [[4.543, 8.554, 0.552], [8.995, 3.105, 8.421], [9.515, 2.012, 0.277], [1.303, 6.59, 3.179], [2.947, 2.304, 5.757], [0.26, 7.285, 7.356], [4.44, 1.364, 6.272], [2.302, 8.014, 8.55], [0.185, 9.59, 1.823], [9.011, 0.778, 2.976], [5.802, 2.019, 4.449], [3.173, 8.932, 7.32], [9.271, 9.099, 3.958], [3.804, 2.514, 7.194], [1.159, 6.357, 6.202], [4.831, 0.44, 0.669], [0.973, 8.181, 2.493], [7.234, 5.402, 0.332], [6.218, 4.006, 9.751], [4.884, 9.647, 2.825], [1.608, 1.657, 0.025], [4.651, 0.271, 4.469], [8.018, 3.398, 0.063], [6.671, 0.388, 2.868], [2.921, 6.778, 7.648], [7.896, 7.29, 4.34], [1.194, 1.789, 2.495], [4.651, 8.932, 8.245], [2.514, 1.258, 8.164], [8.684, 8.352, 6.883], [4.143, 2.229, 4.053]], "N": [[2.055, 3.779, 9.694], [4.356, 2.899, 1.032], [5.426, 7.132, 9.128], [6.311, 1.739, 9.067], [2.478, 4.264, 2.973], [6.886, 2.881, 6.282], [7.04, 1.984, 1.825], [9.682, 3.633, 1.962], [0.769, 5.931, 0.308], [7.036, 9.045, 0.495], [5.931, 6.881, 2.156], [6.433, 5.264, 7.261], [8.604, 7.193, 1.86], [8.136, 6.813, 8.906], [3.557, 5.735, 0.902]], "Si": [[2.174, 6.798, 0.871], [7.953, 2.735, 4.865], [5.605, 2.907, 2.214], [0.791, 3.946, 3.433], [2.778, 4.304, 8.087], [5.568, 3.869, 6.56], [8.072, 5.245, 8.137], [5.186, 6.186, 0.749], [7.064, 6.16, 5.673], [3.198, 4.438, 4.625], [8.027, 3.303, 2.522], [9.341, 7.12, 0.327], [6.996, 1.669, 7.496], [8.354, 6.27, 3.266], [3.106, 4.081, 1.303], [4.574, 6.745, 4.45], [5.162, 6.5, 7.583], [4.603, 2.14, 9.211], [7.344, 0.987, 0.481], [7.14, 8.11, 1.922], [6.9, 8.046, 8.887], [3.224, 7.98, 3.248], [0.433, 4.261, 0.38]]}}, "run_times": ["melt and quenches on learned NEPs in LAMMPS, and an anneal on PET-MAD-S 1.6, 6 runs (120 to 125 atoms): 10,136 to 10,728 s each on 4 vCPUs (AMD EPYC).", "r²SCAN+rVV10 relaxation in VASP, 6 runs (120 to 125 atoms): 452 to 1,100 s each on 16 vCPUs (AMD EPYC).", "r²SCAN response to a field in VASP, 2 runs (120 to 123 atoms): 921 to 1,303 s each on 16 vCPUs (AMD EPYC).", "r²SCAN+rVV10 force constants in VASP, 2 runs (120 to 123 atoms): 415 to 861 s each on 16 vCPUs (AMD EPYC, Intel Xeon).", "r²SCAN+rVV10 elastic constants in VASP, 6 runs (120 to 125 atoms): 557 to 1,098 s each on 16 vCPUs (AMD EPYC).", "HSE06 levels in VASP, 4 runs (120 to 123 atoms): 77 to 483 s each on 16 vCPUs (AMD EPYC).", "r²SCAN optical spectrum in VASP, 4 runs (120 to 123 atoms): 313 to 493 s each on 16 vCPUs (AMD EPYC).", "r²SCAN response to a field in VASP, with no result, 2 runs: 55 to 3,721 s each on 16 vCPUs (AMD EPYC)."]}